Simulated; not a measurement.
{"formula": "FeOF", "space_group": "P2_1/c", "property": "effective masses", "method": {"name": "r²SCAN+U without spin–orbit coupling or phonons, as the bare bands' conductivity masses, averaged over each edge's carriers at 300 K", "program": "The DFT code and BoltzTraP2 26.3.1"}, "notes": ["A carrier's mass is the harmonic mean over directions.", "The distance to the next band is the least at one k-point, among the states within 0.1 eV of the edge.", "The moments are held in their order, which a real crystal may have lost at 300 K. Another order, even of nearly the same energy, can halve or double a heavy mass.", "Values are capped at 50 mₑ. A heavier mass is only rough, and the interpolation's noise can make it far too light.", "These masses can depend strongly on the U, and with the same U two codes differed by a quarter in one of our tests. Real carriers in such a crystal may hop as small polarons, which are left out.", "Coordinates of k are in the reciprocal axes of the conventional cell.", "The remaining notes are on the crystal's structure and ground state.", "In our tests on oxides, the gap in r²SCAN with a U missed measured ones by 0.5 eV on average, and was about as often too wide as too narrow.", "r²SCAN+U can choose the wrong magnetic order, or give one to a crystal that really has none."], "caution": "Some of these results are doubtful; see the notes after them.", "structure": {"cell": {"a": 5.016, "b": 4.632, "c": 5.666, "beta": 91.19}, "sites": [["Fe", "4e", 0.219, 0.0263, 0.1667], ["O", "4e", 0.0817, 0.2257, 0.8891], ["F", "4e", 0.4241, 0.7353, 0.3734]], "relaxed_in": "r²SCAN+U (U = 2.5 eV on Fe)", "starting_structure": "a calculated one from the Materials Project"}, "values": {"electron_mass_mₑ": 22, "electron_masses_by_direction_mₑ": {"along [101]": 13, "at 8° from [10−1]": 21, "along b": "over 50"}, "electron_density_of_states_mass_mₑ": 22, "effective_density_of_conduction_states_at_300_K_per_cm3": 2.6e+21, "conduction_bottom_at": "zone-boundary point k = (0.5, 0, 0)", "distance_to_the_next_conduction_band_of_its_spin_eV": 0.01, "hole_mass_mₑ": 3.6, "hole_masses_by_direction_mₑ": {"at 2° from the normal to the ab plane": 1.9, "along b": 4.0, "at 2° from a": 13}, "hole_density_of_states_mass_mₑ": 6.5, "effective_density_of_valence_states_at_300_K_per_cm3": 4.2e+20, "valence_top_at": "zone-boundary point k = (0, 0.5, 0)", "distance_to_the_next_valence_band_of_its_spin_eV": 0.0}, "ground_state": {"method": "r²SCAN+U", "program": "dft", "energy_above_hull_meV_per_atom": 14, "magnetic_order": "antiferromagnetic"}, "notes_on_the_results": {"notes": ["Electrons, whose edge lies at the zone-boundary point k = (0.5, 0, 0): 13.2 mₑ along [101], 20.6 at 8° from [10−1] and 94 along b, with a harmonic mean of 22.2. Their density-of-states mass, with all bands and valleys, is 21.8 mₑ. At the edge's own wavevector, the next band of its spin lies 0.11 eV higher. Among the states within 0.1 eV of the edge, that vertical distance falls to about 0.01 eV.", "The remaining notes are on the crystal's structure and ground state.", "Another structure of this formula, one from the Materials Project in space group P4_2/m, lies 12 meV per atom below the crystal."], "on_the_method": {"known_error": "We have no test on magnets or on bands as narrow as its electrons' and holes', whose masses depend strongly on the functional and the U, and whose real carriers often hop as small polarons."}}, "run_times": {"this_property": ["r²SCAN+U single point with band energies, 6 runs (12 atoms, 300 k-points, spin-polarised): from 12 s (bands at 1 k-point) to 31 s (bands at 320 k-points) on 16 vCPUs, summing to 2.4 min.", "BoltzTraP2, band interpolation and Boltzmann transport (12 atoms, 18 bands, 733 irreducible k-points): 23 s on 4 vCPUs (AMD EPYC).", "Together these used 40 vCPU-minutes."]}}